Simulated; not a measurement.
{"formula": "CuSO4", "space_group": "P-1", "property": "refractive index and optical absorption", "method": {"name": "r²SCAN by independent particles, moved to HSE06's gap, without excitons, local fields, phonons or spin–orbit coupling", "program": "dft", "known_error": "We have no test on magnets, and in our tests on 54 other crystals with direct gaps over 1.2 eV, it missed the refractive index measured below the gap by 3% on average."}, "notes": ["The onsets share the error of HSE06's gap. In our tests on nine magnetic oxides of copper, HSE06's gap was always wider than the measured one, by 1.4 eV on average.", "The remaining notes are on the crystal's structure and ground state.", "r²SCAN can choose the wrong magnetic order, or give one to a crystal that really has none."], "caution": "Some of these results are doubtful; see the notes after them.", "values": {"refractive_index_at_long_wavelengths": 1.72, "electronic_permittivity": 2.96, "refractive_index_at_589_nm": 1.76, "refractive_index_at_589_nm_by_polarisation": {"at 28° from b": 1.69, "at 50° from a": 1.7, "at 36° from c": 1.87}, "birefringence_at_long_wavelengths": 0.147, "birefringence_at_589_nm": 0.178, "abbe_number": 25, "onset_of_direct_absorption_at_1_per_μm_eV": 4.04, "onset_above_band_gap_eV": 0.18, "onset_of_direct_absorption_at_10_per_μm_eV": 4.11, "direct_absorption_at_589_nm_per_μm": 0, "efficiency_of_an_ideal_solar_cell_0.5_μm_thick_by_direct_absorption_percent": 0.0}, "measured": ["Measured on CuSO4 (orthorhombic): refractive index 1.739 (single value listed).", "Measured on CuSO4 (hydrocyanite): refractive index 1.733 (at 589 nm, single value)."], "structure": {"cell": {"a": 4.805, "b": 4.64, "c": 7.391, "alpha": 84.8, "beta": 69.92, "gamma": 75.13}, "sites": [["Cu", "1a", 0, 0, 0], ["Cu", "1h", 0.5, 0.5, 0.5], ["S", "2i", 0.159, 0.413, 0.2329], ["O", "2i", -0.0784, 0.3089, 0.3931], ["O", "2i", -0.0612, 0.2613, 0.7907], ["O", "2i", 0.2251, 0.2561, 0.0523], ["O", "2i", 0.4467, 0.3374, 0.2809]], "relaxed_in": "r²SCAN", "starting_structure": "a calculated one from the Open Quantum Materials Database"}, "ground_state": {"method": "r²SCAN", "program": "dft", "energy_above_hull_meV_per_atom": 18, "magnetic_order": "antiferromagnetic"}, "notes_on_the_results": {"notes": ["Every transition is moved up by 2.32 eV, which makes the least direct gap 3.88 eV, as in HSE06. That is also its band gap, to within 0.02 eV.", "The transition across r²SCAN's least direct gap is forbidden or nearly so: its Kane energy 2|p|²/m is under 0.01 eV. No transition at that point up to 3.0 eV higher has a mean Kane energy of 1 eV.", "Some polarisation reaches 1 per μm at 4.01 eV, and at 4.33 eV all of them do, a spread of 0.31 eV. The first polarisation lies at 40° from c and the last at 52° from a, 89° apart.", "Up to 11 eV, the mean ε₂, smoothed by 0.1 eV, has peaks of 1.6 at 4.3 eV, 2.4 at 4.9 eV, 1.0 at 7.0 eV and 0.58 at 8.1 eV.", "The shift exceeds the gap that it corrects, so the strength of the absorption near the edge is uncertain. Where that absorption is strong, the index is uncertain too, even at long wavelengths. In a magnet one shift for all transitions is crude, and those within an ion's own shell, which colour many such crystals, are missing. Local fields, which are strong in a molecule or a molecular ion, would lower the index most along its bonds, and can halve the birefringence.", "The remaining notes are on the crystal's structure and ground state.", "The crystal's relaxation moved far from the starting structure.", "The crystal lies 18 meV per atom above another structure of this formula, a measured one (COD 9009830) in space group Pnma.", "Without a U, the gap in r²SCAN of a compound with moments on an open d shell can be several times too narrow."]}, "run_times": {"this_property": ["HSE06 single point (24 atoms, 32 k-points, spin-polarised): 57 s on 16 vCPUs (Intel Xeon).", "r²SCAN single point with independent-particle optics (24 atoms, 160 k-points, 165 bands, k·p interpolation between the k-points, spin-polarised): 3.3 min on 16 vCPUs (Intel Xeon).", "r²SCAN single point with independent-particle optics (24 atoms, 160 k-points, 1 k-point for the optics, 34 empty bands, spin-polarised): 70 s on 16 vCPUs (Intel Xeon).", "Together these used 87 vCPU-minutes."]}}